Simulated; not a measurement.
{"formula": "Sr2NiOsO6", "space_group": "R-3", "property": "relaxed structure and formation energy", "method": {"name": "r²SCAN+U (U = 2.4 eV on Ni)", "program": "dft", "known_error": "On oxides and halides with a U in our tests, it missed measured formation enthalpies by 0.03 eV per atom and volumes by 1% on average. Its competing phases and elements may have used any of our builds. Put on one zero, their energies agreed within 0.13 meV per atom in nine of ten, but about one magnetic run in fifty ended in another state."}, "notes": ["A learned potential took the relaxation's first steps, and DFT finished it. No distortion of lower symmetry was looked for, except any that an order of spins or orbitals brings, so the crystal may be unstable against one.", "The values with spin–orbit coupling rest on a further run, with no atom moved and the spins started along c. All the others leave it out.", "The hull is built from a list of measured and predicted phases of these elements, in the same method. Most of those were relaxed by a learned potential and then loosely by DFT, which in a few left the potential's cell as it was.", "The energies of the metals with a U, and of O₂, F₂ and Cl₂, each have a shift that is fitted to measured formation enthalpies.", "The states at the Fermi level are averaged over about 0.1 eV.", "The formation energy is relative to fcc Sr (ferromagnetic in r²SCAN, unlike the real metal; the moments lower that metal by about 8 meV per Sr atom), Ni's fitted energy, hcp Os and O₂'s fitted energy.", "The magnetic orders were compared without spin–orbit coupling, which is strong on Os, and can change which is lowest.", "r²SCAN+U can choose the wrong magnetic order, or give one to a crystal that really has none."], "caution": "Some of these results are doubtful; see the notes after them.", "structure": {"cell": {"a": 5.581, "c": 13.524}, "sites": [["Sr", "6c", 0, 0, 0.2497], ["Ni", "3a", 0, 0, 0], ["Os", "3b", 0, 0, 0.5], ["O", "18f", 0.0112, 0.4674, 0.2478]], "relaxed_in": "r²SCAN+U (U = 2.4 eV on Ni)", "before_relaxation": {"source": "a calculated one from the Alexandria database", "space_group": "R-3", "cell": {"a": 5.647, "c": 13.645}, "sites": [["Sr", "6c", 0, 0, 0.2498], ["Ni", "3a", 0, 0, 0], ["Os", "3b", 0, 0, 0.5], ["O", "18f", 0.0117, 0.4608, 0.248]]}}, "values": {"formation_energy_eV_per_atom": -2.163, "energy_above_hull_meV_per_atom": 0, "band_gap_eV": 0.0, "states_at_fermi_level_per_eV_per_atom": 0.44, "unenhanced_sommerfeld_coefficient_mJ_per_K2_per_mol_of_atoms": 1.04, "density_g_per_cm3": 7.1, "volume_Å3_per_atom": 12.16, "magnetic_order": "ferromagnetic", "kind_of_order_is_decided_in_this_method": false, "net_moment_μB_per_formula_unit": 4.0, "formation_energy_with_spin_orbit_eV_per_atom": -2.168, "band_gap_with_spin_orbit_eV": 0.0, "states_at_fermi_level_with_spin_orbit_per_eV_per_atom": 0.4, "dimensions_of_bonding": 3, "is_polar": false, "nearest_neighbours_Å": {"Os–O": 1.92, "Ni–O": 2.04, "Sr–O": 2.58}, "neighbours": {"Sr": "12 O (3 at 2.58, 6 at 2.78 and 3 at 3.00 Å) [SrO₁₂ cuboctahedron]", "Ni": "6 O at 2.04 Å [NiO₆ octahedron]", "Os": "6 O at 1.92 Å [OsO₆ octahedron]", "O": "1 Os at 1.92 Å, 1 Ni at 2.04 Å (Os–O–Ni 168°) and 4 Sr (1 at 2.58, 2 at 2.78 and 1 at 3.00 Å)"}, "shortest_distances_of_other_pairs_Å": {"Sr–Ni": 3.38, "Sr–Os": 3.38, "Sr–Sr": 3.93, "Ni–Os": 3.93}, "lowest_mixture_of_other_formulas": [{"formula": "Sr2OsO5", "space_group": "C2/m", "share_of_atoms": 0.8, "formation_energy_eV_per_atom": -2.374, "structure_is_from": "our own calculations"}, {"formula": "NiO", "space_group": "Fm-3m", "share_of_atoms": 0.2, "formation_energy_eV_per_atom": -1.234, "structure_is_from": "the Materials Project"}], "energy_above_that_mixture_meV_per_atom": -18}, "notes_on_the_results": {"notes": ["Through its 12 O, Sr shares faces with 6 Sr, 4 Ni and 4 Os, and corners with 12 Sr. Through its 6 O, Ni shares faces with 8 Sr, and corners with 6 Os. Through its 6 O, Os shares faces with 8 Sr, and corners with 6 Ni.", "Another structure of this formula, one from the Materials Project in space group I4/m, is level with the crystal, and has nearly the same volume.", "The magnetic order is undecided, since the lowest states are too close to rank with confidence.", "The Os ions lie on a symmetry axis and, by a rough count from the net moment, may have their d level partly filled. Uniform strains that split it led to no clearly lower state, but no run started from a Jahn–Teller distortion that alternates from ion to ion. So r²SCAN+U could have missed a gap that needs such a distortion, or an order of the orbitals or charges.", "Occupations of the d shells' natural orbitals, out of 1 for each spin, with U = 2.4 eV on Ni: Ni, majority 1.00 × 3, 0.99 × 2 and minority 0.99 × 3, 0.14 × 2.", "The electrons with a U may settle in several states, and this is the lowest that a search found in this cell.", "The crystal comes out as a metal with its U, which suits insulators: a U favours moments, and an order of charges or orbitals that would open a gap can be missed."]}, "run_times": {"relaxation_and_ground_state": ["The learned potential PET-OMat, first guess at the structure, which DFT may not use (10 atoms): 9 s on 4 vCPUs (Intel Xeon).", "r²SCAN+U single point, 8 runs (10 atoms): from 8 s (50 k-points, spin-polarised, light settings) to 17 s (6×6×6 k-mesh, spin-polarised, light settings) on 4 vCPUs (Intel Xeon), summing to 94 s.", "r²SCAN+U single point, 15 runs (spin-polarised): from 4 s (10 atoms, 162 k-points, light settings) to 5.4 min (40 atoms, 256 k-points) on 16 vCPUs, summing to 12 min.", "r²SCAN+U search for the lowest filling of the orbitals, 2 runs (10 atoms, 3×3×3 k-mesh, spin-polarised, light settings): 8 to 20 s each on 4 vCPUs (Intel Xeon).", "r²SCAN+U relaxation, 6 runs (spin-polarised): from 11 s (10 atoms, 7×7×7 k-mesh, 6 steps) to 6.4 min (40 atoms, 84 k-points, 12 steps) on 16 vCPUs, summing to 18 min.", "r²SCAN+U single point with band energies, 2 runs (10 atoms, 1,024 k-points, spin-polarised): 15 s (bands at 294 k-points) and 31 s (bands at 7 k-points) on 16 vCPUs.", "r²SCAN+U single point with density of states (10 atoms, 162 k-points, 1,296-point k-mesh for the density of states, spin-polarised): 16 s on 16 vCPUs (Intel Xeon).", "r²SCAN+U+SOC single point with density of states (10 atoms, 162 k-points, 1,296-point k-mesh for the density of states): 19 s on 16 vCPUs (AMD EPYC).", "Together these used 8.5 vCPU-hours."]}}